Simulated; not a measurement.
{"formula": "Ca6GaN5", "space_group": "P6_3/mcm", "property": "point defect", "of": {"defect": "Ga on Ca's site"}, "method": {"name": "HSE06 supercell at one k-point, with the atoms held where r²SCAN left them after a search in PBEsol, and corrected for its size", "program": "VASP 6.6.1, with our DFT code for the band gap and the permittivities, and pydefect 0.10.1 for the correction"}, "notes": ["Charges from +1 to −1 were calculated, in a supercell of 72 atoms whose images lie 10.9 Å apart. There, at one mean-value k-point, away from Γ, VASP relaxed eleven defect structures with PBEsol, and then, with r²SCAN, the best at each charge that the defect held. A relaxation stops, often at its first step in the second functional, once it is predicted to gain under 4 meV more in the first or 8 meV in the second, and that gain is counted. One that runs out of steps may have up to 50 meV left. The size correction (after Kumagai and Oba) uses a static permittivity of 13.4 to 14.7 by axis.", "Only the nearest neighbours are listed, so longer bonds may be left out.", "A shallow level's depth isn't the hybrid's own, since the model takes its mass and permittivity from the study in r²SCAN."], "caution": "Some of these results are doubtful; see the notes after them.", "structure": {"cell": {"a": 6.287, "c": 12.131}, "sites": [["Ca", "12k", 0.4099, 0, 0.1228], ["Ga", "2a", 0, 0, 0.25], ["N", "4d", "1/3", "2/3", 0], ["N", "6g", 0.7036, 0, 0.25]], "relaxed_in": "r²SCAN", "starting_structure": "a calculated one from the Materials Project"}, "values": {"host_band_gap_eV": 1.63, "stable_charges": [1, 0], "transition_levels": [{"charges": "+1/0", "above_valence_band_eV": 1.6, "below_conduction_band_eV": 0.03, "kind": "shallow donor"}]}, "ground_state": {"method": "r²SCAN", "program": "our DFT code", "energy_above_hull_meV_per_atom": 0, "magnetic_order": "none"}, "notes_on_the_results": {"notes": ["VASP then ran HSE06 on two of the defect's structures and on the perfect cell, with the atoms held. Those are the states that were stable in r²SCAN or might become so, and the hybrid hasn't tested any other charge. The valence-band top is the perfect cell's highest level, moved by r²SCAN's step from its k-point to the true top, and the gap of 1.6 eV is HSE06's by our DFT code.", "As the Fermi level rises through the gap, the defect's charge goes from +1 to 0. (+1/0) is shallow: no deeper state of its electron was found, and a hydrogen-like model with a calculated band mass of 0.39 free-electron masses binds it by roughly 0.026 eV. No negative state was found to be stable in the gap.", "Counting from the valence-band top, the study from r²SCAN's energies, in the same gap, has (+1/0) shallow, about 0.026 eV from the conduction-band bottom by a hydrogen-like model.", "At a charge of +1, it has 3 N at 1.89 to 1.95 Å, where Ca had 5 N at 2.41 to 2.77 Å (of which 2 N are now 3.71 Å away), and lies 0.9 Å off the site.", "In HSE06 some of the charge is in a band at a charge of 0, so that state is left out.", "These further numbers aren't settled. A state at a charge of 0 isn't counted, since some of the charge is in a band. If it is counted, then by HSE06's own states, at +1 and 0, (+1/0) lies 0.24 eV inside the conduction band. The energy of so spread an electron depends on the cell. At its one k-point, the perfect crystal's lowest empty level lies 0.45 eV above the conduction-band bottom, and the electron gains up to 0.11 eV by exchange with itself.", "The remaining notes are on the crystal's structure and ground state.", "At its size, the gap in r²SCAN is typically 20 to 40% too narrow, by our tests, and can be under half the real one."], "on_the_method": {"known_error": "This sort of defect wasn't checked systematically, but donors' levels deeper than 0.1 eV were 0.3 eV from measured ones on average, and anion vacancies' 0.5 eV."}}, "run_times": {"this_property": ["Our DFT code, r²SCAN single point (24 atoms, 32 k-points): 11 s on 4 vCPUs (AMD EPYC).", "Our DFT code, HSE06 single point with band energies (24 atoms, 75 k-points, bands at 1 k-point): 2.5 min on 16 vCPUs (AMD EPYC).", "Our DFT code, r²SCAN single point with band energies (24 atoms, 75 k-points, bands at 4 k-points): 15 s on 4 vCPUs (AMD EPYC).", "Our DFT code, r²SCAN DFPT Γ-point phonons, permittivity and Born charges with their ground state (24 atoms, 75 k-points, further k-points of its own for the field's response): 82 s on 16 vCPUs (AMD EPYC).", "pydefect, finite-size charge corrections, 11 runs: 2 to 4 s each on 4 vCPUs, summing to 25 s.", "Its runs, timed or not, include those on the perfect crystal, and the semilocal search for the defect's structures."]}}